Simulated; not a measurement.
{"formula": "MgAg4Zn3", "space_group": "Pmm2", "property": "electric field gradients and quadrupole couplings", "method": {"name": "r²SCAN", "program": "dft", "known_error": "In our tests on 74 crystals, 83 quadrupole couplings of various elements lay typically 10% from the measured ones, and within 25% four times in five, though small ones can be far off."}, "notes": ["The gradients are for atoms at rest. Vzz is the tensor's principal value of largest size. A coupling is the size of eQVzz/h, for the isotope's tabulated quadrupole moment Q (Stone, IAEA, INDC(NDS)-0833, 2021). A site's number counts its element's sites in the structure's order."], "caution": "Some of these results are doubtful; see the notes after them.", "values": {"sites": {"Mg": {"Vzz_1e21_V_per_m2": 0.95, "asymmetry": 0.01, "isotope": "25Mg", "quadrupole_coupling_size_MHz": 4.55, "highest_NQR_line_MHz": 1.36}, "Ag1": {"Vzz_1e21_V_per_m2": -4.23, "asymmetry": 0.58}, "Ag2": {"Vzz_1e21_V_per_m2": -3.27, "asymmetry": 0.25}, "Ag3": {"Vzz_1e21_V_per_m2": -3.03, "asymmetry": 0.27}, "Ag4": {"Vzz_1e21_V_per_m2": -4.17, "asymmetry": 0.44}, "Zn1": {"Vzz_1e21_V_per_m2": 2.13, "asymmetry": 0.79, "Vzz_axis": "along a (towards a neighbouring Zn)", "isotope": "67Zn", "quadrupole_coupling_size_MHz": 6.27, "highest_NQR_line_MHz": 1.72}, "Zn2": {"Vzz_1e21_V_per_m2": 2.95, "asymmetry": 0.19, "Vzz_axis": "along a (towards a neighbouring Zn)", "isotope": "67Zn", "quadrupole_coupling_size_MHz": 8.7, "highest_NQR_line_MHz": 2.59}, "Zn3": {"Vzz_1e21_V_per_m2": 2.91, "asymmetry": 0.03, "Vzz_axis": "along a (towards a neighbouring Zn)", "isotope": "67Zn", "quadrupole_coupling_size_MHz": 8.59, "highest_NQR_line_MHz": 2.58}}}, "structure": {"cell": {"a": 2.863, "b": 4.332, "c": 10.481}, "sites": [["Mg", "1a", 0, 0, 0], ["Ag", "1a", 0, 0, 0.2645], ["Ag", "1b", 0, 0.5, 0.5924], ["Ag", "1c", 0.5, 0, 0.753], ["Ag", "1d", 0.5, 0.5, 0.107], ["Zn", "1b", 0, 0.5, 0.8468], ["Zn", "1c", 0.5, 0, 0.4975], ["Zn", "1d", 0.5, 0.5, 0.361]], "relaxed_in": "r²SCAN", "starting_structure": "a calculated one from the Alexandria database"}, "ground_state": {"method": "r²SCAN", "program": "dft", "energy_above_hull_meV_per_atom": 53, "magnetic_order": "none"}, "notes_on_the_results": {"notes": ["At Mg, Ag1, Ag2, Ag3 and Ag4, a coarser mesh of k-points may change the gradient by up to a quarter, or by 0.04 × 10²¹ V/m² where it is small.", "The remaining notes are on the crystal's structure and ground state.", "Another structure of this formula, one from Alexandria in space group P4/mmm, lies 41 meV per atom below the crystal."]}, "run_times": {"this_property": ["r²SCAN single point with electric field gradients, 2 runs (8 atoms): 28 s (1,440 k-points) and 53 s (3,136 k-points) on 16 vCPUs (Intel Xeon)."]}}